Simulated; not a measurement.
{"formula": "HfGe2", "space_group": "Fddd", "property": "optical response and colour of a metal", "method": {"name": "r²SCAN", "program": "dft", "known_error": "In our tests on 21 metals, its reflectance near 633 nm missed the measured one by 4 percentage points in the median, but by 19 to 28 in copper, TiN and AuAl₂, and in an earlier test by 38 in VN."}, "notes": ["The spectrum is that of independent particles, without local fields or spin–orbit coupling. The free electrons' damping isn't calculated, but taken as 0.1 eV. The transitions between bands are smeared by 0.1 eV, and their lifetimes, which would smooth peaks and dips, are left out.", "A reflectance is a flat surface's at normal incidence, and the colour is that of its mirror reflection in daylight. They and ε are means over polarisations. The film is free-standing and has that mean ε, and the sunlight is AM1.5G. The sphere is far smaller than the wavelength, and a value for a range is a mean over photon energy.", "The lowest plasmon is taken as the first energy at which ε₁ rises through zero with an ε₂ under 2, or under 5 if that zero is sharp. The strongest peak of energy loss can lie far higher. Over 8 eV ε₁ often grazes zero, so the plasmon can be many eV wide, and another zero could have counted. Its energy hasn't been tested against measurement."], "values": {"unscreened_plasma_energy_of_free_electrons_eV": 5.97, "least_unscreened_plasma_energy_over_polarisations_eV": 5.73, "polarisation_of_plasmon_and_onset": "none, as they are those of the mean ε", "lowest_plasmon_eV": 18.38, "interband_onset_eV": null, "reflectance_percent": {"450 nm": 56, "550 nm": 54, "633 nm": 56, "650 nm": 56}, "permittivity_at_633_nm": {"ε1": 1.9, "ε2": 24}, "interband_ε2": {"0.5 eV": 34, "0.75 eV": 36, "1 eV": 33, "1.25 eV": 25, "1.5 eV": 26, "2 eV": 23, "3 eV": 20, "5 eV": 12}, "colour_CIELAB": {"L*": 79, "a*": 1, "b*": -1, "C*": 2}, "sunlight_absorbed_by_an_opaque_piece_percent": 39, "daylight_through_a_10_nm_film_percent": 19, "width_of_hyperbolic_range_eV": 0.0, "absorption_of_a_small_sphere_in_water_um2_per_um3": {"400 to 700 nm": 11, "700 to 1350 nm": 5.0}, "mean_interband_ε2_from_800_to_2500_nm": 31}, "structure": {"origin_choice": 2, "cell": {"a": 5.217, "b": 8.911, "c": 9.076}, "sites": [["Hf", "8a", 0.125, 0.125, 0.125], ["Ge", "16f", 0.125, 0.4638, 0.125]], "relaxed_in": "r²SCAN", "starting_structure": "a guess, made by putting other elements into a known structure and scaling its cell"}, "ground_state": {"method": "r²SCAN", "program": "dft", "energy_above_hull_meV_per_atom": 48, "magnetic_order": "none"}, "notes_on_the_results": {"notes": ["The free electrons' plasma energy is 5.97 eV (6.3 along a, 5.9 along b and 5.7 along c). The mean ε₁ first rises through zero at 1.43 eV, but with an ε₂ of 27 that is too damped to count as a plasmon. The lowest zero that is sharp, or has little loss, is the plasmon at 18.38 eV.", "The mean ε₂ of the transitions between bands is already over 1 at 0.3 eV, the lowest energy that is looked at, so no onset is given. A clear window, in which it stays under 1 just above the plasmon, is looked for only where the plasmon lies under 5 eV.", "At 633 nm, by axis, ε is 0.46 + 23i along a, −1.4 + 25i along b and 6.5 + 23i along c. Depending on the polarisation, it reflects 56% along a, 59% along b and 52% along c, a contrast of 6 points by the unrounded values.", "The absorption of a small sphere of it in water has no strong, clear peak between 0.5 and 5 eV, but rises to 41 μm² per μm³ by 5 eV. The sphere's plasmon needs ε₁ near −3.5 and a small ε₂.", "From 1.39 eV to 3.36 eV, ε₁ is negative for one polarisation and positive for another, and that is the widest of several such stretches. But to count as hyperbolic it has to be larger in size than ε₂ in both, and no such range is 0.05 eV wide. Within that stretch it comes nearest at 2.78 eV, where ε is 0.21 + 23i along a, −4.0 + 21i along b and 4.8 + 25i along c.", "The remaining notes are on the crystal's structure and ground state.", "The crystal lies 48 meV per atom above another structure of this formula, a measured one (COD 2310673) in space group Cmcm."]}, "run_times": {"this_property": ["r²SCAN single point with independent-particle optics (6 atoms, 9×9×9 k-mesh, 97 bands, k·p interpolation between the k-points): 61 s on 4 vCPUs (AMD EPYC)."]}}